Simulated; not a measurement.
{"material": "amorphous SiO₂/largely crystalline HfO₂ with an oxide layer of 75% Pa and 25% B", "family": "dipole layers between amorphous silica and largely crystalline hafnia", "design": {"dopant": "B", "codopant": "Pa", "share": 75}, "added_cations_1e14_per_cm2": {"B": 1.81, "Pa": 5.44}, "method": "Learned potentials made this structure. NEP89 quenched the two films, and PET-MAD relaxed them, and then, with every mass set to 25 u, melted the middle of the stack at 5000 K, held it at 3200 K for 4.5 ps, cooled it to 1400 K in 9 ps and then to 100 K, and relaxed it. r²SCAN at 500 eV (PAW, Γ point, dipole correction) then relaxed it for up to 12 steps, towards 0.12 eV/Å. Atoms tagged 0 stayed where the potentials put them, and those tagged 2 moved as one body. The undoped stacks' and crystalline oxides' values were calculated beforehand in the DFT code, with the same PAW files. A threshold shift is the vacuum step of a blank, which is the same stack with a layer of HfO₂, less this stack's.", "check_against_measurements": "This method missed its check: for six elements, differences between mean shifts were 0.32 V off, where 0.25 was allowed and predicting no change gives 0.44. That supports a large change's direction, and not its size. The other quantities are unchecked. No measured shift was compared for B. No measured shift was compared for Pa.", "limits": "There is no silicon channel, gate metal or fixed charge, and the layer was put at the interface by hand. The potentials have no explicit long-range electrostatics. PET-MAD's energies favour large dipoles more than r²SCAN's do, so it probably exaggerates differences between layers. The slab's free faces can set its gap. The melt's height is fixed by an assumed volume for each oxide, which the added thickness mostly repeats.", "note": "This is one small glass. Its step scatters from glass to glass by 0.6 to 1.2 V, depending on the layer, so only the mean of many is a prediction. A state's shares are as the DFT code divides it among the atoms, and another division would give other shares.", "zero_of_the_shifts": "The blank only adds HfO₂ to HfO₂, which should shift nothing, yet its vacuum step lies 0.26 ± 0.05 V from that of the stack with no layer, for an unknown cause. So the zero of these shifts is unsure by about that much, and those from the blank were mostly more negative than the measured ones. This layer's mean shift is negative from the blank and positive from the stack with no layer, so the calculation doesn't show which way it moves a threshold.", "threshold_shift_of_all_cells_V": {"mean": -0.244, "standard_error": 0.064, "cells": 126, "mean_from_the_stack_with_no_layer": 0.022}, "r2SCAN": {"vacuum_step_hafnia_less_silica_eV": -0.567, "slab_gap_eV": 1.935, "highest_filled_state_shares": {"O": 0.96, "Si": 0.0, "Hf": 0.04, "Pa": 0.0, "B": 0.0}, "lowest_empty_state_shares": {"O": 0.1, "Si": 0.0, "Hf": 0.0, "Pa": 0.89, "B": 0.0}, "threshold_shift_V": -0.229, "largest_force_left_eV_per_angstrom": 0.102, "dopants": {"B": {"effective_coordination_number": 2.94, "oxygen_bond_angstrom": 1.381, "share_of_its_oxygens_on_Si": 0.33, "share_of_its_oxygens_on_Hf": 0.5}, "Pa": {"effective_coordination_number": 5.66, "oxygen_bond_angstrom": 2.202, "share_of_its_oxygens_on_Si": 0.29, "share_of_its_oxygens_on_Hf": 0.5}}, "Si_O_Si_bridges": 42, "oxygens_on_one_Si": 13, "O_O_bonds": 0}, "structure_from_the_learned_potentials": {"cell_angstrom": [10.5, 10.5, 29.0], "elements": "O Si O O Si O O O Si O O O Si Si O O Si O O Si Si Si O O O O O O O Si Si O O Si O Si Si O Si O O O O O O O Si O O Si O Si O Si O Si O O O Si O O O Si O O Si Si O O O O O O Hf O O Hf O Hf O Hf O O Hf O O O O O O Hf O O Hf Hf O O Hf O Hf O O O O O O Hf Hf Hf O Hf O Hf Hf O Hf O O O O Hf O O O Hf Hf O O Hf O O O Hf O O Hf O O O Hf O O O O O Pa O B O Pa O Pa O O B O Pa O O Pa O O Pa O O O O O O", "tags": "11101001111001111000000001101101110011010000100011111010011010010000101122212222121121212211212111112211211111222112112211221221122212111222122111111111111111111111111111", "positions_angstrom": [[0.271, 8.558, 12.475], [0.237, 9.663, 11.298], [5.963, 6.169, 8.977], [5.727, 4.44, 7.122], [2.671, 8.238, 10.641], [9.86, 3.636, 5.723], [4.069, 10.345, 7.461], [7.545, 7.867, 10.23], [0.633, 3.492, 10.731], [6.895, 3.809, 9.448], [2.849, 1.005, 12.203], [3.89, 1.062, 5.119], [5.192, 7.603, 5.907], [5.825, 1.303, 10.868], [0.77, 4.705, 9.628], [3.281, 5.645, 8.825], [1.674, 5.905, 9.04], [2.062, 2.992, 5.471], [9.553, 6.292, 5.881], [6.739, 4.906, 8.28], [4.602, 10.347, 5.916], [10.162, 10.208, 6.348], [0.714, 2.523, 7.659], [4.682, 3.587, 5.034], [3.867, 2.398, 7.377], [8.213, 7.984, 12.747], [2.326, 3.39, 11.041], [0.279, 1.008, 5.551], [8.789, 2.091, 8.771], [8.513, 8.658, 9.209], [3.622, 2.554, 5.758], [3.443, 8.252, 12.112], [4.753, 2.487, 11.188], [7.239, 7.194, 11.689], [6.201, 0.14, 6.083], [4.479, 6.776, 8.75], [2.924, 7.734, 15.643], [0.507, 1.956, 10.089], [4.22, 1.172, 8.403], [3.094, 1.268, 9.559], [7.399, 4.626, 5.146], [4.439, 8.884, 5.209], [8.222, 4.952, 7.594], [5.248, 6.187, 5.112], [5.618, 1.032, 9.248], [1.017, 6.368, 7.588], [5.783, 4.693, 5.53], [9.318, 7.638, 8.216], [10.176, 6.098, 12.863], [9.736, 7.613, 13.247], [1.647, 7.036, 10.23], [3.205, 2.05, 10.985], [10.494, 0.535, 12.12], [8.778, 4.847, 6.047], [5.584, 0.11, 11.957], [7.301, 9.563, 6.586], [8.658, 9.953, 5.807], [8.85, 2.524, 13.537], [1.708, 9.542, 10.581], [10.303, 7.266, 6.972], [7.362, 1.835, 11.054], [10.142, 0.188, 7.903], [4.367, 7.405, 7.277], [8.084, 2.866, 9.99], [7.586, 9.566, 8.189], [0.325, 8.695, 6.318], [10.347, 1.604, 8.67], [0.586, 2.57, 6.043], [9.25, 3.67, 10.781], [6.732, 8.081, 6.184], [9.551, 9.466, 10.193], [4.005, 8.012, 9.706], [8.735, 9.474, 21.951], [5.236, 6.751, 22.15], [1.737, 8.225, 23.536], [5.568, 1.931, 13.835], [3.478, 1.829, 23.96], [10.483, 0.388, 22.43], [5.229, 4.221, 21.954], [10.483, 5.637, 22.437], [3.487, 8.287, 20.194], [5.238, 8.224, 23.541], [4.05, 1.024, 15.701], [3.548, 0.259, 20.214], [6.984, 0.387, 22.437], [2.792, 2.636, 19.655], [6.982, 1.826, 23.965], [8.148, 2.712, 18.781], [10.486, 9.52, 23.903], [1.734, 6.75, 22.148], [8.098, 4.956, 14.533], [10.234, 6.725, 18.776], [1.733, 1.501, 22.144], [1.924, 0.069, 14.446], [8.73, 2.973, 23.541], [6.921, 1.366, 17.897], [0.489, 2.058, 15.856], [1.662, 5.285, 18.174], [8.749, 9.609, 19.429], [2.724, 2.922, 13.99], [1.73, 2.972, 23.537], [6.989, 9.52, 23.913], [9.676, 7.713, 14.862], [9.681, 5.57, 17.216], [3.486, 7.081, 23.96], [0.443, 3.686, 12.411], [3.291, 5.434, 20.221], [3.302, 6.83, 18.798], [5.905, 8.794, 16.695], [5.138, 9.454, 19.819], [10.482, 1.826, 23.961], [3.484, 5.637, 22.435], [8.735, 6.751, 22.149], [8.56, 6.344, 15.762], [1.677, 4.185, 19.894], [8.733, 1.504, 22.148], [1.84, 9.58, 19.853], [10.495, 10.309, 20.269], [3.488, 9.523, 23.912], [10.487, 7.078, 23.964], [4.322, 4.829, 14.788], [8.931, 4.538, 12.766], [5.241, 9.471, 21.955], [5.234, 1.5, 22.151], [0.065, 5.521, 20.311], [8.737, 8.224, 23.538], [6.983, 5.636, 22.438], [9.39, 0.925, 18.062], [1.472, 7.783, 18.965], [3.483, 0.387, 22.434], [6.974, 4.269, 23.915], [1.74, 9.472, 21.95], [8.684, 7.659, 19.584], [5.23, 2.975, 23.54], [5.234, 7.917, 18.477], [0.07, 3.03, 18.563], [3.5, 1.553, 18.242], [8.724, 4.223, 21.957], [6.988, 7.077, 23.966], [1.73, 4.222, 21.954], [0.932, 3.884, 16.81], [10.476, 4.269, 23.911], [3.479, 4.272, 23.912], [6.983, 0.0, 20.14], [6.354, 9.958, 14.863], [4.179, 8.751, 15.287], [7.562, 0.976, 14.125], [3.495, 6.783, 16.804], [4.39, 7.171, 12.155], [5.706, 7.506, 12.143], [2.42, 5.023, 13.509], [3.884, 5.918, 12.134], [0.347, 10.172, 16.488], [2.76, 3.045, 16.932], [7.388, 9.808, 17.637], [9.402, 2.262, 18.523], [1.643, 8.572, 16.168], [4.107, 0.035, 13.732], [5.03, 0.065, 18.097], [9.487, 0.13, 14.774], [0.723, 1.668, 13.739], [1.926, 0.165, 18.061], [6.915, 7.216, 16.273], [4.619, 3.02, 15.516], [9.933, 8.82, 17.77], [2.451, 6.947, 14.32], [7.185, 1.896, 16.021], [5.261, 2.574, 17.761], [0.966, 4.703, 15.017], [7.587, 5.628, 11.756]]}, "structure_after_r2SCAN": {"cell_angstrom": [10.5, 10.5, 29.0], "elements": "O Si O O Si O O O Si O O O Si Si O O Si O O Si Si Si O O O O O O O Si Si O O Si O Si Si O Si O O O O O O O Si O O Si O Si O Si O Si O O O Si O O O Si O O Si Si O O O O O O Hf O O Hf O Hf O Hf O O Hf O O O O O O Hf O O Hf Hf O O Hf O Hf O O O O O O Hf Hf Hf O Hf O Hf Hf O Hf O O O O Hf O O O Hf Hf O O Hf O O O Hf O O Hf O O O Hf O O O O O Pa O B O Pa O Pa O O B O Pa O O Pa O O Pa O O O O O O", "tags": "11101001111001111000000001101101110011010000100011111010011010010000101122212222121121212211212111112211211111222112112211221221122212111222122111111111111111111111111111", "positions_angstrom": [[0.258, 8.57, 12.437], [0.222, 9.695, 11.279], [5.964, 6.171, 8.971], [5.727, 4.44, 7.122], [2.668, 8.269, 10.63], [9.86, 3.636, 5.723], [4.069, 10.345, 7.461], [7.54, 7.856, 10.213], [0.632, 3.491, 10.699], [6.885, 3.802, 9.438], [2.86, 1.011, 12.214], [3.89, 1.062, 5.119], [5.192, 7.603, 5.907], [5.838, 1.3, 10.858], [0.789, 4.716, 9.626], [3.282, 5.648, 8.831], [1.681, 5.923, 9.034], [2.062, 2.992, 5.471], [9.553, 6.292, 5.881], [6.739, 4.906, 8.28], [4.602, 10.347, 5.916], [10.162, 10.208, 6.348], [0.714, 2.523, 7.659], [4.682, 3.587, 5.034], [3.867, 2.398, 7.377], [8.203, 7.937, 12.721], [2.326, 3.388, 11.054], [0.279, 1.008, 5.551], [8.788, 2.085, 8.762], [8.509, 8.658, 9.202], [3.622, 2.554, 5.758], [3.445, 8.305, 12.106], [4.764, 2.489, 11.167], [7.221, 7.171, 11.656], [6.201, 0.14, 6.083], [4.479, 6.776, 8.75], [2.724, 7.74, 15.609], [0.517, 1.952, 10.08], [4.22, 1.172, 8.403], [3.1, 1.27, 9.568], [7.399, 4.626, 5.146], [4.439, 8.884, 5.209], [8.222, 4.952, 7.594], [5.248, 6.187, 5.112], [5.623, 1.031, 9.242], [1.017, 6.368, 7.588], [5.783, 4.693, 5.53], [9.318, 7.638, 8.216], [10.204, 6.105, 12.812], [9.736, 7.613, 13.206], [1.643, 7.066, 10.216], [3.213, 2.051, 10.992], [10.466, 0.561, 12.109], [8.778, 4.847, 6.047], [5.653, 0.141, 11.983], [7.301, 9.563, 6.586], [8.658, 9.953, 5.807], [8.812, 2.559, 13.527], [1.695, 9.566, 10.558], [10.303, 7.266, 6.972], [7.367, 1.863, 11.05], [10.142, 0.188, 7.903], [4.367, 7.405, 7.277], [8.085, 2.875, 9.969], [7.586, 9.566, 8.189], [0.325, 8.695, 6.318], [10.347, 1.604, 8.67], [0.586, 2.57, 6.043], [9.259, 3.686, 10.742], [6.732, 8.081, 6.184], [9.532, 9.484, 10.186], [4.005, 8.017, 9.707], [8.575, 9.452, 21.901], [5.076, 6.729, 22.1], [1.576, 8.203, 23.486], [5.39, 1.913, 13.859], [3.318, 1.807, 23.91], [10.322, 0.366, 22.38], [5.069, 4.199, 21.903], [10.322, 5.615, 22.387], [3.332, 8.261, 20.142], [5.078, 8.202, 23.49], [3.873, 1.009, 15.69], [3.384, 0.238, 20.141], [6.824, 0.365, 22.387], [2.579, 2.603, 19.572], [6.822, 1.804, 23.915], [7.966, 2.675, 18.741], [10.326, 9.498, 23.853], [1.574, 6.728, 22.098], [8.086, 5.058, 14.469], [10.068, 6.713, 18.738], [1.572, 1.479, 22.094], [1.705, 0.14, 14.424], [8.57, 2.951, 23.491], [6.733, 1.34, 17.858], [0.316, 1.986, 15.887], [1.519, 5.253, 18.113], [8.598, 9.591, 19.402], [2.648, 2.92, 13.986], [1.57, 2.951, 23.487], [6.829, 9.498, 23.863], [9.66, 7.758, 14.818], [9.553, 5.585, 17.139], [3.325, 7.059, 23.91], [0.427, 3.694, 12.369], [3.131, 5.409, 20.168], [3.136, 6.805, 18.755], [5.735, 8.805, 16.635], [4.971, 9.437, 19.776], [10.322, 1.804, 23.911], [3.324, 5.616, 22.385], [8.575, 6.729, 22.099], [8.475, 6.44, 15.709], [1.521, 4.18, 19.86], [8.572, 1.482, 22.098], [1.678, 9.548, 19.814], [10.341, 10.278, 20.218], [3.328, 9.501, 23.861], [10.327, 7.056, 23.914], [4.03, 4.87, 14.787], [8.928, 4.553, 12.739], [5.081, 9.449, 21.905], [5.074, 1.478, 22.101], [-0.095, 5.501, 20.25], [8.577, 8.202, 23.488], [6.823, 5.614, 22.388], [9.255, 0.895, 18.048], [1.304, 7.754, 18.938], [3.323, 0.365, 22.384], [6.813, 4.247, 23.864], [1.58, 9.45, 21.9], [8.518, 7.645, 19.534], [5.07, 2.953, 23.489], [5.072, 7.926, 18.397], [-0.127, 3.034, 18.489], [3.306, 1.5, 18.189], [8.564, 4.201, 21.906], [6.827, 7.055, 23.915], [1.57, 4.2, 21.904], [0.751, 3.872, 16.77], [10.315, 4.247, 23.86], [3.319, 4.25, 23.861], [6.821, -0.015, 20.05], [6.111, 9.998, 14.746], [3.984, 8.743, 15.231], [7.448, 1.012, 14.063], [3.294, 6.79, 16.758], [4.368, 7.19, 12.152], [5.694, 7.481, 12.125], [2.291, 5.031, 13.457], [3.811, 5.963, 12.165], [0.151, 10.187, 16.466], [2.613, 3.041, 16.859], [7.228, 9.819, 17.52], [9.229, 2.244, 18.479], [1.491, 8.619, 16.157], [4.049, 0.036, 13.765], [4.873, 0.05, 18.043], [9.295, 0.178, 14.714], [0.626, 1.742, 13.743], [1.74, 0.143, 18.009], [6.79, 7.272, 16.167], [4.422, 3.038, 15.526], [9.762, 8.796, 17.714], [2.223, 6.937, 14.299], [7.048, 1.859, 15.957], [5.076, 2.555, 17.673], [0.775, 4.551, 14.912], [7.577, 5.604, 11.714]]}, "run_times": ["melt and quench of 2 cells with the learned potential PET-MAD, 64 runs (170 atoms): 2,174 to 5,826 s each on 4 vCPUs (AMD EPYC, Intel Xeon).", "r²SCAN relaxation, 128 runs (170 atoms): 224 to 2,794 s each on 16 vCPUs (AMD EPYC, Intel Xeon).", "HSE06 single point, 4 runs (170 atoms): 547 to 1,471 s each on 16 vCPUs (AMD EPYC, Intel Xeon)."]}